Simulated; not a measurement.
{"formula": "BaPdAuGaSn", "space_group": "P4/nmm", "property": "Mössbauer parameters", "of": {"nucleus": "119Sn"}, "method": {"name": "r²SCAN", "program": "dft", "known_error": "In our tests its isomer shifts missed 27 measured ones by 0.12 mm/s on average, and its splittings were typically a quarter off, and too large for tin(II)."}, "notes": ["The parameters are for atoms at rest. Velocities are for the γ ray of 23.87 keV. The splitting has the sign of eQVzz, for the excited level's tabulated quadrupole moment Q of −132 mb (Stone, IAEA, INDC(NDS)-0833, 2021).", "The isomer shift is against CaSnO₃ or SnO₂, from the density at the nucleus by a straight line that is fitted to the measured shifts of 27 sites. How well it ranks similar crystals hasn't been tested.", "Spin–orbit coupling is left out, which can move the gradients at and beside Au and Sn. In our tests it moved some heavy elements' by next to nothing, and Bi's in Bi₂Se₃ by over half."], "structure": {"origin_choice": 2, "cell": {"a": 4.664, "c": 10.839}, "sites": [["Ba", "2c", 0.25, 0.25, 0.233], ["Pd", "2a", 0.75, 0.25, 0], ["Au", "2c", 0.25, 0.25, 0.6591], ["Ga", "2c", 0.25, 0.25, 0.9012], ["Sn", "2b", 0.75, 0.25, 0.5]], "relaxed_in": "r²SCAN", "starting_structure": "a calculated one from the Open Quantum Materials Database"}, "values": {"sites": {"Sn": {"isomer_shift_mm_per_s": 2.26, "quadrupole_splitting_mm_per_s": 1.18, "Vzz_1e21_V_per_m2": -14.2, "asymmetry": 0, "Vzz_axis": "along c"}}}, "ground_state": {"method": "r²SCAN", "program": "dft", "energy_above_hull_meV_per_atom": 57, "magnetic_order": "none"}, "notes_on_the_results": {"notes": ["By Löwdin's projections, Sn's valence shell holds 1.53 s and 2.73 p electrons, of which the p orbital along the axis of Vzz holds 1.04 electrons, and the two across it 0.84 each on average. These counts move charge from anions to cations, so they compare only between sites with like neighbours, and to about 0.03 electron. In our tests an imbalance of under 0.2 electron followed the gradient poorly. In a few test crystals an s electron was worth about +3.6 mm/s of shift, and a p electron −0.4."]}, "run_times": {"this_property": ["r²SCAN single point with electric field gradients (10 atoms, 1,620 k-points): 21 s on 16 vCPUs (AMD EPYC).", "r²SCAN single point with electric field gradients (10 atoms, 784 k-points): 39 s on 4 vCPUs (AMD EPYC).", "r²SCAN single point (10 atoms, 384 k-points): 30 s on 4 vCPUs (AMD EPYC).", "Together these used 10 vCPU-minutes."]}}